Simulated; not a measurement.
{"formula": "La4Ir2S", "space_group": "C2/m", "property": "orbital make-up of the electronic states", "method": {"name": "r²SCAN, with Löwdin's projections of the states", "program": "our DFT code", "known_error": "In our tests on 61 crystals, our DFT code and VASP agreed within 0.05 eV on a centre and 1 point on a share nine times in ten, but another choice of orbitals often changes a share by 10 to 60% of itself, and typically moves a centre by 0.1 eV, or by 0.3 for an early metal's d and 0.7 for a metal's p."}, "notes": ["Our DFT code projects the states on free atoms' orbitals, made orthogonal by Löwdin's method, and our own script averages over energy, so counts and shares are approximate.", "A shell's centre is the mean energy of the middle 80% of its filled states, over all its element's atoms, and its marks are the means around their 10% and 90% points. Its count includes its share of the bonds, so a formally empty shell has one too.", "Energies are from the Fermi level, and states are counted down to −12 eV, or −17 for La 5d and S 3p. A shell may have gaps between its marks, so its centre is a mean and needn't be a level. Weight in a distant band can pull a mark far out, and the centre too.", "Densities of states are of both spins, and are converged to about 5%, except beside narrow peaks and in dips. Those at the Fermi level are averaged over about 0.1 eV, so beside a steep edge they take in its tail.", "The rest of the states lies in shells that aren't named, such as most elements' outer s, or in no orbital, as between the atoms. Most metals' empty p shells aren't projected on, so their neighbours' counts and shares take in part of that weight.", "The d shell of La is wide enough to take in part of the neighbours' states, so its weight in the filled states and at the Fermi level can be too high.", "The f shell of La is empty in the free atom, so its count is mixed in from other states, and its weight in the filled states and at the Fermi level depends much on the projection.", "These states are calculated without spin–orbit coupling, which would split Ir 5d."], "structure": {"cell": {"a": 15.585, "b": 4.192, "c": 7.272, "beta": 115.25}, "sites": [["La", "4i", 0.1345, 0, 0.4533], ["La", "4i", 0.3542, 0, 0.9956], ["Ir", "4i", 0.2705, 0, 0.276], ["S", "2a", 0, 0, 0]], "relaxed_in": "r²SCAN", "starting_structure": "a calculated one from the Alexandria database"}, "values": {"filled_shells": {"La 5d": {"electrons_per_atom": 2.0, "centre_eV": -2.5, "lower_mark_eV": -4.3, "upper_mark_eV": -0.4}, "La 4f": {"electrons_per_atom": 0.2, "centre_eV": -2.39, "lower_mark_eV": -3.6, "upper_mark_eV": -0.5}, "Ir 5d": {"electrons_per_atom": 8.0, "centre_eV": -2.64, "lower_mark_eV": -3.4, "upper_mark_eV": -2.2}, "S 3p": {"electrons_per_atom": 4.7, "centre_eV": -4.02, "lower_mark_eV": -4.6, "upper_mark_eV": -2.6}}, "states_at_the_fermi_level_per_eV_per_atom": 0.59, "mean_states_per_eV_per_atom_in_ranges_from_the_fermi_level": {"−1.5 to 0 eV": 0.38, "−0.3 to 0 eV": 0.48, "0 to 0.3 eV": 0.83, "0 to 1.5 eV": 1.05}, "shares_at_the_fermi_level_percent": {"La 5d": 63, "La 4f": 5, "Ir 5d": 5, "S 3p": 2, "the rest": 25}, "states_at_the_fermi_level_per_eV_per_atom_of_its_element": {"La 5d": 0.65, "La 4f": 0.055, "Ir 5d": 0.1, "S 3p": 0.069}}, "ground_state": {"method": "r²SCAN", "program": "our DFT code", "energy_above_hull_meV_per_atom": 95, "magnetic_order": "none"}, "notes_on_the_results": {"notes": ["Within 1.5 eV of the Fermi level the density of states, per eV and atom and averaged over about 0.1 eV, is highest (1.35) at +0.85 eV. Within 1.5 eV of the Fermi level it is lowest (0.033) at the lower end of that range."]}, "run_times": {"this_property": ["Our DFT code, r²SCAN single point with density of states (7 atoms, 486 k-points, 2,560-point k-mesh for the density of states): 40 s on 16 vCPUs (AMD EPYC)."]}}